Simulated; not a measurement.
{"formula": "Y(NO3)3", "space_group": "P2_1/c", "property": "Seebeck coefficient against doping and temperature", "of": {"carriers": "electrons"}, "method": {"name": "Boltzmann equation at a constant relaxation time, on r²SCAN's bands with spin–orbit coupling and without rVV10", "program": "The DFT code and BoltzTraP2 26.3.1", "known_error": "In our only tests with gaps over 1 eV in r²SCAN, on three oxides and TiCoSb, whose gaps reach 2.2 eV, it fell short of all 14 measured coefficients, typically by a third. Our checks add no k-points between the lines that a note describes, so a value can occasionally be off by several times what they show, above all where many bands cross near an edge, as in a supercell."}, "notes": ["Each mass is that of one parabolic band with as many electrons and the same conductivity or Seebeck coefficient.", "The values without an axis are for grains of all orientations side by side. In so low a symmetry the axes are the conductivity's principal ones, which are found anew at each doping and temperature.", "While one sign of carrier conducts, the coefficient depends on how the relaxation time changes with energy, and not on its length. The second set of values has scattering in proportion to the density of states, which in doped crystals missed measurements by more, nearly always falling short, and sometimes had the wrong sign.", "The highest power factor is sought among the dopings of 10¹⁷ to 10²¹ per cm³ that give the coefficient the carriers' own sign, and leave the Fermi level within 0.5 eV of the gap.", "Doping only moves the Fermi level in the static crystal's bands, which is crude at 10²¹ per cm³. Phonon drag and polarons are left out, and whether the crystal can be so doped or so heated isn't calculated.", "The remaining notes are on the crystal's structure and ground state.", "The gap in r²SCAN+rVV10 is typically 20 to 30% too narrow, by our tests."], "values": {"net_doping_per_cm3": [1e+18, 1e+19, 1e+20, 1e+21], "seebeck_coefficient_microvolt_per_K": {"300 K": [-633, -435, -237, -61], "600 K": [-700, -501, -304, -114], "900 K": [-743, -545, -346, -152]}, "seebeck_coefficient_with_scattering_by_density_of_states_microvolt_per_K": {"300 K": [-608, -409, -213, -15], "600 K": [-663, -465, -266, -66], "900 K": [-704, -506, -307, -107]}, "seebeck_coefficient_by_axis_microvolt_per_K": {"best conducting": {"300 K": [-635, -437, -240, -72], "600 K": [-706, -508, -310, -121], "900 K": [-745, -547, -349, -153]}, "second": {"300 K": [-640, -441, -242, -43], "600 K": [-691, -493, -294, -99], "900 K": [-732, -533, -335, -139]}, "third": {"300 K": [-575, -377, -181, -103], "600 K": [-706, -509, -316, -173], "900 K": [-796, -598, -403, -227]}}, "conductivity_over_relaxation_time_1e18_per_ohm_m_s": {"300 K": [0.0076, 0.076, 0.74, 5.5], "600 K": [0.0053, 0.053, 0.52, 4.0], "900 K": [0.0035, 0.035, 0.34, 2.7]}, "conductivity_over_relaxation_time_by_axis_1e18_per_ohm_m_s": {"best conducting": {"300 K": [0.011, 0.11, 1.1, 8.6], "600 K": [0.0082, 0.082, 0.8, 6.3], "900 K": [0.0054, 0.054, 0.53, 4.4]}, "second": {"300 K": [0.01, 0.1, 1.0, 7.2], "600 K": [0.0069, 0.069, 0.67, 4.9], "900 K": [0.0043, 0.043, 0.42, 3.3]}, "third": {"300 K": [0.0016, 0.016, 0.14, 0.6], "600 K": [0.00088, 0.0088, 0.084, 0.65], "900 K": [0.00066, 0.0066, 0.065, 0.58]}}, "fermi_level_above_the_conduction_band_bottom_eV": {"300 K": [-0.13, -0.07, -0.01, 0.1], "600 K": [-0.32, -0.2, -0.08, 0.06], "900 K": [-0.54, -0.36, -0.18, 0.01]}, "conductivity_mass_in_electron_masses": {"300 K": [3.7, 3.7, 3.8, 5.1], "600 K": [5.3, 5.3, 5.4, 7.1], "900 K": [8.1, 8.2, 8.3, 10]}, "seebeck_mass_in_electron_masses": {"300 K": [2.9, 2.9, 2.8, 2.1], "600 K": [2.5, 2.5, 2.4, 2.1], "900 K": [2.3, 2.3, 2.3, 2.1]}, "highest_power_factor_over_relaxation_time_1e10_W_per_m_K2_s": {"300 K": 4.6, "600 K": 6.6, "900 K": 6.8}, "doping_at_that_power_factor_per_cm3": {"300 K": 2e+20, "600 K": 4e+20, "900 K": 6e+20}, "seebeck_coefficient_at_that_power_factor_microvolt_per_K": {"300 K": -176, "600 K": -187, "900 K": -194}, "gap_of_these_bands_eV": 3.92}, "structure": {"cell": {"a": 10.876, "b": 6.098, "c": 9.567, "beta": 93.06}, "sites": [["Y", "4e", 0.2375, 0.178, 0.2105], ["N", "4e", 0.0075, 0.1123, 0.6715], ["N", "4e", 0.2894, 0.7288, 0.195], ["N", "4e", 0.3847, 0.2149, 0.9691], ["O", "4e", 0.0474, 0.2375, 0.5804], ["O", "4e", 0.0779, 0.07, 0.777], ["O", "4e", 0.0975, 0.5349, 0.8425], ["O", "4e", 0.2219, 0.6795, 0.6015], ["O", "4e", 0.2658, 0.2307, 0.9556], ["O", "4e", 0.3147, 0.5309, 0.1876], ["O", "4e", 0.3323, 0.6575, 0.7947], ["O", "4e", 0.4285, 0.1543, 0.085], ["O", "4e", 0.4445, 0.2385, 0.3687]], "relaxed_in": "r²SCAN+rVV10", "starting_structure": "a calculated one from the Materials Project"}, "ground_state": {"method": "r²SCAN+rVV10", "program": "dft", "energy_above_hull_meV_per_atom": 0, "magnetic_order": "none"}, "notes_on_the_results": {"notes": ["The bands have a gap of 3.92 eV, against a gap of 3.92 eV without spin–orbit coupling.", "Within 0.3 eV of their bottom, the conduction bands have minima at Γ (one valley), at the zone-boundary point k = (0, 0, 0.5) (one valley, 0.12 eV higher), at the zone-boundary point k = (0.5, 0, 0) (one valley, 0.14 eV higher), at a point near k = (0.39, 0, 0.27) (2 valleys, 0.21 eV higher) and further off at other points. Here k is in the reciprocal axes of the conventional cell. Valleys with a barrier of under 15 meV between them count as one. Where two bands cross, the interpolation can make the crossing look like a valley.", "The sums count the calculated bands' states within 1.2 eV of the band edges, with BoltzTraP2's limit on the Fermi function's argument (fd._FD_XMAX) set to 60. For the second set, our script finds the mean squared velocity at each energy in bins of 0.005 meV, on up to eight randomly shifted k-meshes.", "BoltzTraP2 interpolated the bands from 92 k-points that symmetry leaves distinct, and misses further points near the edges by about 2 meV. The crystal's lattice planes lie up to 10.9 Å apart, so each k-point near a band edge was put on a line of 12 across the zone, at right angles to those planes. As a check, the sums were repeated with lines of half as many, and with a Fourier series that is smoother from one line to the next, each time with other random shifts. That changes the given tables of Seebeck coefficients and conductivities by 4% or less, with a coefficient's size taken as at least 86 μV/K and at most 500."]}, "run_times": {"this_property": ["r²SCAN single point, 2 runs (52 atoms): 11 s (18 k-points) and 15 s (72 k-points) on 16 vCPUs (AMD EPYC).", "r²SCAN single point with band energies, 2 runs (52 atoms, 18 k-points): 9 s (bands at 5 k-points) and 29 s (bands at 66 k-points) on 16 vCPUs (AMD EPYC).", "r²SCAN+SOC single point with band energies, 2 runs (52 atoms, 18 k-points): 38 s (bands at 25 k-points) and 39 s (bands at 20 k-points) on 16 vCPUs (AMD EPYC).", "r²SCAN+SOC single point with band energies (52 atoms, 18 k-points, bands at 73 k-points): 1.7 min on 16 vCPUs (Intel Xeon).", "BoltzTraP2, band interpolation and Boltzmann transport, 3 runs (52 atoms, 33 bands): from 27 s (50 irreducible k-points) to 38 s (92 irreducible k-points) on 4 vCPUs (Intel Xeon), summing to 99 s.", "BoltzTraP2, band interpolation and search for valleys (52 atoms, 33 bands, 25 irreducible k-points): 3 s on 4 vCPUs (AMD EPYC).", "Together these used 71 vCPU-minutes."]}}